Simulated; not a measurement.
{"formula": "Mn3FeSi4", "space_group": "R3", "property": "magnetic moments under pressure", "method": {"name": "r²SCAN, from cells of slightly less and more volume with the shape and atoms relaxed, at 0 K", "program": "dft", "known_error": "In our tests of r²SCAN on three strongly magnetic metals, the net moment's fall with pressure was within 12% of the measured one in two of them, but three times too small in YFe₂, and in 29 crystals whose d ln m/d ln V was 1 or more, another meta-GGA found no magnetic order in half, and typically differed by a factor of two in the rest."}, "notes": ["r²SCAN can give V, Cr or Mn moments that are too large, or that the real metal lacks, and may then make it far too soft. In one test, on ten metals in which a third or more of the atoms were of those elements and had at least 1 μB, three bulk moduli were 24 to 43% below the measured ones, and the rest within 18%.", "The remaining notes are on the crystal's structure and ground state.", "r²SCAN puts the magnetic metals Cr, Fe and Co too low in energy beside many of their compounds, so one that has been made can seem unstable, most of all where that element is among its competing phases.", "r²SCAN can give a metal moments that are too large, or that the real one lacks, and can choose the wrong order."], "structure": {"cell": {"a": 6.421, "c": 7.794}, "sites": [["Mn", "9b", 0.0199, 0.7624, 0], ["Fe", "3a", 0, 0, 0.5158], ["Si", "3a", 0, 0, 0.2274], ["Si", "9b", 0.106, 0.3984, 0.4295]], "relaxed_in": "r²SCAN", "starting_structure": "a calculated one from the Open Quantum Materials Database"}, "values": {"log_moment_slope_with_log_volume": 1.16, "hydrostatic_bulk_modulus_GPa": 188}, "ground_state": {"method": "r²SCAN", "program": "dft", "energy_above_hull_meV_per_atom": 21, "magnetic_order": "ferromagnetic"}, "notes_on_the_results": {"notes": ["With 2% less and more volume (steps of 0.02 in ln V), and the shape and atoms relaxed, in the same magnetic order, the pressure changes by +3.99 and −3.53 GPa, which is a bulk modulus of 188 GPa. Each 1% of volume changes a by 0.35% and c by 0.31%.", "The integral of the spin density's size, which is 1.15 μB per atom, changes by −2.16% when squeezed and by +2.48% when stretched, so d ln m/d ln V is 1.16. The net moment changes by −0.079 and +0.105 μB per formula unit."]}, "run_times": {"this_property": ["r²SCAN relaxation in a fixed cell, 5 runs (8 atoms, 1,024 k-points, spin-polarised): from 23 s (2 steps) to 41 s (3 steps) on 16 vCPUs (AMD EPYC), summing to 2.6 min."]}}